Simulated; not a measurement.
{"formula": "Cs2Hg3I8", "space_group": "Cm", "property": "relaxed structure and ground state", "method": {"name": "AM05", "program": "VASP 6.6.1", "in_general": "The crystal is relaxed with density functional theory in VASP, a plane-wave PAW code, using AM05, a GGA functional, with spin. DFT starts from a learned potential's guess (PET-MAD or PET-OMat) where that lies near the starting structure, and from the starting structure too where the guess goes far. A few collinear magnetic orders are tried wherever a moment survives, and the relaxation keeps the starting symmetry unless such an order lowers it. All this is at 0 K, for perfectly ordered crystals, without zero-point energy, spin–orbit coupling, a Hubbard U or long-range dispersion forces. VASP gives the energies, forces and stresses, and our own optimiser moves the atoms and the cell, with the stress corrected for the finite cutoff.", "caveats": ["Spin–orbit coupling, which is left out, may narrow this gap. In our tests on 207 iodides, pooled over methods from PBE and r²SCAN to hybrids and G₀W₀, it took 0.2 eV off the gap in the median, and up to 0.5."]}, "values": {"volume_Å3_per_atom": 52.95, "density_g_per_cm3": 4.54, "formation_energy_eV_per_atom": -0.717, "band_gap_eV": 1.95, "least_direct_gap_eV": 1.95, "magnetic_order": "none"}, "structure": {"cell": {"a": 7.659, "b": 22.501, "c": 8.475, "beta": 109.51}, "sites": [["Cs", "4b", 0, 0.1375, 0], ["Hg", "2a", 0.1586, 0, 0.496], ["Hg", "4b", 0.331, 0.1913, 0.6309], ["I", "2a", 0.1925, 0, 0.8238], ["I", "2a", 0.8581, 0, 0.2138], ["I", "4b", -0.012, 0.3131, 0.9722], ["I", "4b", 0.4335, 0.302, 0.5149], ["I", "4b", 0.4009, 0.0974, 0.445]], "relaxed_in": "AM05", "starting_structure": "a calculated one from the Materials Project", "before_relaxation": {"space_group": "Cm", "cell": {"a": 7.494, "b": 22.362, "c": 7.89, "beta": 109.2}, "sites": [["Cs", "4b", 0, 0.1328, 0], ["Hg", "2a", 0.2146, 0, 0.5385], ["Hg", "4b", 0.3611, 0.1924, 0.6295], ["I", "2a", 0.3013, 0, 0.9017], ["I", "2a", 0.8767, 0, 0.2675], ["I", "4b", 0.0023, 0.3075, 0.9974], ["I", "4b", 0.451, 0.306, 0.4931], ["I", "4b", 0.4538, 0.0957, 0.4472]]}}, "notes_on_the_results": {"notes": ["Relaxed Cs₂Hg₃I₈: space group Cm, 13 atoms in the primitive cell, 52.95 Å³ per atom, 4.54 g/cm³", "Neighbours: Cs has 7 I at 3.92 to 4.20 Å [1 more I at 4.76 Å]. Hg1 has 4 I (1 at 2.70, 1 at 2.71 and 2 at 2.99 Å) [HgI₄, with angles of 94, 105, 107 and 132°]. Hg2 has 4 I at 2.74 to 2.88 Å [HgI₄ tetrahedron, angles 102 to 118°]. I1 and I2 have 1 Hg at 2.70 to 2.71 Å and 2 Cs at 3.92 to 3.93 Å. I3 has 1 Hg at 2.74 Å and 3 Cs (1 at 3.96, 1 at 3.98 and 1 at 4.01 Å). I4 and I5 have 2 Hg at 2.79 to 2.99 Å (103 to 108° apart) and 1 Cs at 4.09 to 4.20 Å.", "DFT ends in this structure from a learned potential's guess, which lay near the starting structure.", "Formation energy: −0.717 eV per atom, from bcc Cs (space group Im-3m), solid Hg (space group R-3m) and solid I₂ (space group Cmce).", "Magnetism: no moments survive from a start with parallel spins.", "Band gap (AM05): 1.95 eV, direct, at Γ. Spin–orbit coupling, which is left out, may narrow this gap. In our tests on 207 iodides, pooled over methods from PBE and r²SCAN to hybrids and G₀W₀, it took 0.2 eV off the gap in the median, and up to 0.5."]}, "run_times": {"this_calculation": ["VASP, AM05 single point (13 atoms, 12 k-points, spin-polarised, light settings): 18 min on 16 vCPUs (AMD EPYC).", "The learned potential PET-OMat, finite-difference Hessian to precondition DFT's relaxation, 3 runs (13 atoms): 10 to 12 s each on 4 vCPUs, summing to 32 s.", "VASP, AM05 relaxation, 3 runs (13 atoms): from 6.4 min (12 k-points, 3 steps) to 22 min (40 k-points, 5 steps) on 16 vCPUs, summing to 39 min.", "VASP, AM05 single point with band energies (13 atoms, 15 k-points, bands at 52 k-points): 6.7 min on 16 vCPUs (AMD EPYC).", "Together these used 17 vCPU-hours."]}}